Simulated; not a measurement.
{"material": "monolayer MoSe₂ on HfSiS", "family": "contacts to monolayer semiconductors", "design": {"channel": "MoSe2", "contact": "HfSiS", "face": null}, "system": "monolayer MoSe₂ on HfSiS", "channel": "MoSe₂", "contact": "HfSiS", "contact_structure": "ZrSiS type", "contact_face": "(001)", "method": "One unstrained sheet on a slab of the contact, relaxed in r²SCAN+rVV10 by our DFT code, with 0.1 eV of Gaussian smearing, from a structure that the learned potential PET-MAD had chosen and relaxed. The free sheet's HSE06 band edges, with spin–orbit shifts from r²SCAN in VASP, are placed by the electrostatic potential at the sheet's innermost atoms. The values are the cells' weighted mean.", "check_against_measurements": {"summary": "Against published spectra of 18 monolayers on clean conductors (such as those of Bruix et al.), hole barriers were 0.20 eV off (root mean square, and 0.64 at worst), and the change from one channel to another 0.13 eV off, while three monolayer transistors' electron barriers (Xing et al. and Liu et al.) were 0.16 to 0.63 eV under the calculated ones. The change from one contact to another is much less sure: in those spectra it was 0.23 eV off, no better than predicting no change (0.20), and in devices, mostly of thicker flakes that were calculated as one sheet, it was 0.34 eV off against 0.42, a gain that rests on one laboratory's series, with only 5 of 14 large calculated changes measured at half their size or more. One more measured contact gave no result, as its relaxation didn't settle. A later comparison, with one spectrum each of MoSSe, WSSe, PtTe₂, phosphorene, arsenene and PbI₂ (such as that of Sakano et al.), was worse: their hole barriers were 0.38 eV off (0.73 for phosphorene), and a change of channel 0.41 eV, against 0.73 for predicting none. Beyond those, only the dichalcogenides of Mo and W, PtSe₂, InSe and GaSe were compared. The other properties, the metallic compounds and most of the other contacts weren't.", "properties": {"electron barrier": {"bar": "missed, with an error of 0.23 eV in a change of contact in spectra, against 0.20 for predicting no change, though it met the bar in devices and, over all the spectra, for a change of channel", "least_change_taken_as_resolved": "0.45 eV"}, "hole barrier": {"bar": "missed, with an error of 0.23 eV in a change of contact in spectra, against 0.20 for predicting no change, though it met the bar in devices and, over all the spectra, for a change of channel", "least_change_taken_as_resolved": "0.45 eV"}}, "failed": {"a barrier's change between two contacts, against spectra": "an error in a change of 0.23 eV, against a bar of 0.40 and 0.20 for predicting no change, though it beat that against devices"}}, "limits": "This is an ideal, clean and static contact to an undoped sheet, unlike a metal that is evaporated straight onto one. The free sheet's edges are moved rigidly, which leaves out the contact's screening of the gap and the mixing of their states. Barriers read from transistors can be far lower. Only pure Fe, Co and Ni have spin, and no charge density wave is looked for. The sheet can shift one thin slab's work function by up to about 0.3 eV.", "definitions": "The electron barrier is the sheet's conduction edge less the Fermi level, and the hole barrier the Fermi level less its valence edge. The spacing is between the two facing planes of atoms. The work of separation parts the two without letting either relax.", "free_sheet": {"structure": "2H", "lattice_A": [3.304, 3.304], "ionisation_energy_eV": 5.622, "electron_affinity_eV": 3.817}, "values": {"electron_barrier_eV": 0.954, "hole_barrier_eV": 0.851, "work_function_of_slab_underside_eV": 4.698, "vacuum_level_change_on_adding_sheet_eV": 0.078, "rigid_work_of_separation_J_per_m2": 0.304, "spacing_between_outer_planes_A": 3.4}, "cells": [{"contact_thickness": "2 layers", "contact_strains": [-0.0044, -0.042], "area_A2": 141.78, "weight": 1, "values": {"electron_barrier_eV": 0.954, "hole_barrier_eV": 0.851, "work_function_of_slab_underside_eV": 4.698, "vacuum_level_change_on_adding_sheet_eV": 0.078, "rigid_work_of_separation_J_per_m2": 0.304, "spacing_between_outer_planes_A": 3.4}, "largest_force_eV_per_A": 0.005, "structure_from_learned_potential": {"cell_A": [[-9.911, 0.0, 0.0], [4.955, -14.305, 0.0], [0.0, 0.0, 35.29]], "symbols": ["Mo", "Se", "Se", "Mo", "Se", "Se", "Mo", "Se", "Se", "Mo", "Se", "Se", "Mo", "Se", "Se", "Mo", "Se", "Se", "Mo", "Se", "Se", "Mo", "Se", "Se", "Mo", "Se", "Se", "Mo", "Se", "Se", "Mo", "Se", "Se", "Mo", "Se", "Se", "Mo", "Se", "Se", "Mo", "Se", "Se", "Mo", "Se", "Se", "S", "S", "S", "S", "S", "S", "S", "S", "S", "S", "S", "S", "Hf", "Hf", "Hf", "Hf", "Hf", "Hf", "Hf", "Hf", "Hf", "Hf", "Hf", "Hf", "Si", "Si", "Si", "Si", "Si", "Si", "Si", "Si", "Si", "Si", "Si", "Si", "Si", "Si", "Si", "Si", "Si", "Si", "Si", "Si", "Si", "Si", "Si", "Si", "Hf", "Hf", "Hf", "Hf", "Hf", "Hf", "Hf", "Hf", "Hf", "Hf", "Hf", "Hf", "S", "S", "S", "S", "S", "S", "S", "S", "S", "S", "S", "S", "S", "S", "S", "S", "S", "S", "S", "S", "S", "S", "S", "S", "Hf", "Hf", "Hf", "Hf", "Hf", "Hf", "Hf", "Hf", "Hf", "Hf", "Hf", "Hf", "Si", "Si", "Si", "Si", "Si", "Si", "Si", "Si", "Si", "Si", "Si", "Si", "Si", "Si", "Si", "Si", "Si", "Si", "Si", "Si", "Si", "Si", "Si", "Si", "Hf", "Hf", "Hf", "Hf", "Hf", "Hf", "Hf", "Hf", "Hf", "Hf", "Hf", "Hf", "S", "S", "S", "S", "S", "S", "S", "S", "S", "S", "S", "S"], "positions_A": [[-2.967, -13.215, 26.637], [-2.966, -11.306, 28.289], [-2.974, -11.304, 24.984], [-4.62, -10.351, 26.634], [-4.62, -8.443, 28.285], [-4.616, -8.443, 24.974], [-6.272, -7.496, 26.625], [-6.266, -5.589, 28.28], [-6.276, -5.589, 24.97], [-7.924, -4.64, 26.633], [-7.919, -2.729, 28.287], [-7.932, -2.732, 24.986], [0.336, -13.221, 26.614], [0.338, -11.318, 28.274], [0.333, -11.313, 24.96], [-1.315, -10.357, 26.626], [-1.317, -8.451, 28.283], [-1.317, -8.45, 24.972], [-2.967, -7.492, 26.625], [-2.971, -5.584, 28.276], [-2.964, -5.584, 24.964], [-4.62, -4.632, 26.616], [-4.617, -2.727, 28.27], [-4.624, -2.724, 24.954], [-6.272, -1.773, 26.622], [-6.264, 0.132, 28.28], [-6.285, 0.136, 24.967], [3.639, -13.217, 26.626], [3.636, -11.312, 28.283], [3.652, -11.309, 24.972], [1.988, -10.362, 26.621], [1.989, -8.456, 28.28], [1.99, -8.456, 24.969], [0.336, -7.503, 26.628], [0.334, -5.593, 28.284], [0.341, -5.598, 24.978], [-1.315, -4.636, 26.624], [-1.324, -2.729, 28.28], [-1.302, -2.728, 24.97], [-2.967, -1.774, 26.612], [-2.972, 0.129, 28.271], [-2.959, 0.134, 24.955], [0.335, -1.775, 26.638], [0.333, 0.136, 28.29], [0.345, 0.134, 24.989], [-7.429, -2.38, 21.487], [0.003, -14.307, 21.5], [-4.953, -4.77, 21.501], [-2.481, -2.384, 21.498], [-0.004, -0.003, 21.481], [-4.956, -9.545, 21.5], [-2.477, -7.156, 21.504], [-0.001, -4.76, 21.494], [-2.474, -11.928, 21.492], [0.001, -9.534, 21.506], [2.478, -7.147, 21.504], [2.474, -11.922, 21.501], [-4.953, -2.386, 20.485], [2.477, -14.306, 20.485], [-2.477, -4.77, 20.485], [0.0, -2.385, 20.478], [-7.431, -0.001, 20.479], [-2.476, -9.539, 20.484], [0.001, -7.151, 20.485], [-7.43, -4.768, 20.482], [0.002, -11.922, 20.486], [2.479, -9.536, 20.486], [-4.954, -7.156, 20.485], [-4.955, -11.923, 20.48], [-6.194, -1.192, 18.344], [1.238, -13.113, 18.345], [-3.717, -3.576, 18.345], [-1.24, -1.192, 18.343], [-3.717, -13.113, 18.343], [-3.717, -8.345, 18.346], [-1.239, -5.96, 18.346], [1.239, -3.576, 18.344], [-1.239, -10.728, 18.346], [1.238, -8.344, 18.346], [-6.194, -5.961, 18.346], [-6.195, -10.728, 18.345], [-6.193, -3.576, 18.344], [-3.717, -1.191, 18.345], [-3.717, -5.96, 18.346], [-1.24, -3.576, 18.344], [-8.672, -1.191, 18.343], [-3.716, -10.728, 18.345], [-1.238, -8.344, 18.346], [1.239, -5.96, 18.346], [-1.238, -13.112, 18.344], [1.239, -10.728, 18.346], [-6.194, -8.344, 18.346], [3.716, -13.112, 18.344], [-7.433, -2.384, 16.2], [0.0, -14.305, 16.2], [-4.956, -4.768, 16.2], [-2.478, -2.384, 16.2], [0.0, 0.0, 16.2], [-4.956, -9.537, 16.2], [-2.478, -7.153, 16.2], [0.0, -4.768, 16.2], [-2.478, -11.921, 16.2], [0.0, -9.537, 16.2], [2.478, -7.153, 16.2], [2.478, -11.921, 16.2], [-4.956, -2.384, 15.256], [2.478, -14.305, 15.256], [-2.478, -4.768, 15.256], [0.0, -2.384, 15.256], [-7.433, 0.0, 15.256], [-2.478, -9.537, 15.256], [0.0, -7.153, 15.256], [-7.433, -4.768, 15.256], [0.0, -11.921, 15.256], [2.478, -9.537, 15.256], [-4.956, -7.153, 15.256], [-4.956, -11.921, 15.256], [-7.433, -2.384, 13.248], [0.0, -14.305, 13.248], [-4.956, -4.768, 13.248], [-2.478, -2.384, 13.248], [0.0, 0.0, 13.248], [-4.956, -9.537, 13.248], [-2.478, -7.153, 13.248], [0.0, -4.768, 13.248], [-2.478, -11.921, 13.248], [0.0, -9.537, 13.248], [2.478, -7.153, 13.248], [2.478, -11.921, 13.248], [-4.956, -2.384, 12.305], [2.478, -14.305, 12.305], [-2.478, -4.768, 12.305], [0.0, -2.384, 12.305], [-7.433, 0.0, 12.305], [-2.478, -9.537, 12.305], [0.0, -7.153, 12.305], [-7.433, -4.768, 12.305], [0.0, -11.921, 12.305], [2.478, -9.537, 12.305], [-4.956, -7.153, 12.305], [-4.956, -11.921, 12.305], [-6.194, -1.192, 10.156], [1.239, -13.113, 10.156], [-3.717, -3.576, 10.156], [-1.239, -1.192, 10.156], [-3.717, -13.113, 10.156], [-3.717, -8.345, 10.156], [-1.239, -5.96, 10.156], [1.239, -3.576, 10.156], [-1.239, -10.729, 10.156], [1.239, -8.345, 10.156], [-6.194, -5.96, 10.156], [-6.194, -10.729, 10.156], [-6.194, -3.576, 10.156], [-3.717, -1.192, 10.156], [-3.717, -5.96, 10.156], [-1.239, -3.576, 10.156], [-8.672, -1.192, 10.156], [-3.717, -10.729, 10.156], [-1.239, -8.345, 10.156], [1.239, -5.96, 10.156], [-1.239, -13.113, 10.156], [1.239, -10.729, 10.156], [-6.194, -8.345, 10.156], [3.717, -13.113, 10.156], [-7.433, -2.384, 8.022], [0.0, -14.305, 8.022], [-4.956, -4.768, 8.022], [-2.478, -2.384, 8.022], [0.0, 0.0, 8.022], [-4.956, -9.537, 8.022], [-2.478, -7.153, 8.022], [0.0, -4.768, 8.022], [-2.478, -11.921, 8.022], [0.0, -9.537, 8.022], [2.478, -7.153, 8.022], [2.478, -11.921, 8.022], [-4.956, -2.384, 7.0], [2.478, -14.305, 7.0], [-2.478, -4.768, 7.0], [0.0, -2.384, 7.0], [-7.433, 0.0, 7.0], [-2.478, -9.537, 7.0], [0.0, -7.153, 7.0], [-7.433, -4.768, 7.0], [0.0, -11.921, 7.0], [2.478, -9.537, 7.0], [-4.956, -7.153, 7.0], [-4.956, -11.921, 7.0]]}, "structure_after_dft": {"cell_A": [[-9.911, 0.0, 0.0], [4.955, -14.305, 0.0], [0.0, 0.0, 35.29]], "symbols": ["Mo", "Se", "Se", "Mo", "Se", "Se", "Mo", "Se", "Se", "Mo", "Se", "Se", "Mo", "Se", "Se", "Mo", "Se", "Se", "Mo", "Se", "Se", "Mo", "Se", "Se", "Mo", "Se", "Se", "Mo", "Se", "Se", "Mo", "Se", "Se", "Mo", "Se", "Se", "Mo", "Se", "Se", "Mo", "Se", "Se", "Mo", "Se", "Se", "S", "S", "S", "S", "S", "S", "S", "S", "S", "S", "S", "S", "Hf", "Hf", "Hf", "Hf", "Hf", "Hf", "Hf", "Hf", "Hf", "Hf", "Hf", "Hf", "Si", "Si", "Si", "Si", "Si", "Si", "Si", "Si", "Si", "Si", "Si", "Si", "Si", "Si", "Si", "Si", "Si", "Si", "Si", "Si", "Si", "Si", "Si", "Si", "Hf", "Hf", "Hf", "Hf", "Hf", "Hf", "Hf", "Hf", "Hf", "Hf", "Hf", "Hf", "S", "S", "S", "S", "S", "S", "S", "S", "S", "S", "S", "S", "S", "S", "S", "S", "S", "S", "S", "S", "S", "S", "S", "S", "Hf", "Hf", "Hf", "Hf", "Hf", "Hf", "Hf", "Hf", "Hf", "Hf", "Hf", "Hf", "Si", "Si", "Si", "Si", "Si", "Si", "Si", "Si", "Si", "Si", "Si", "Si", "Si", "Si", "Si", "Si", "Si", "Si", "Si", "Si", "Si", "Si", "Si", "Si", "Hf", "Hf", "Hf", "Hf", "Hf", "Hf", "Hf", "Hf", "Hf", "Hf", "Hf", "Hf", "S", "S", "S", "S", "S", "S", "S", "S", "S", "S", "S", "S"], "positions_A": [[-2.966, -13.211, 26.592], [-2.964, -11.3, 28.245], [-2.975, -11.302, 24.934], [-4.618, -10.347, 26.588], [-4.617, -8.437, 28.238], [-4.615, -8.439, 24.924], [-6.272, -7.494, 26.578], [-6.263, -5.587, 28.235], [-6.278, -5.587, 24.918], [-7.922, -4.638, 26.589], [-7.916, -2.727, 28.246], [-7.933, -2.733, 24.938], [0.337, -13.222, 26.562], [0.339, -11.318, 28.225], [0.334, -11.314, 24.906], [-1.314, -10.355, 26.577], [-1.316, -8.45, 28.236], [-1.316, -8.448, 24.919], [-2.964, -7.488, 26.577], [-2.969, -5.58, 28.23], [-2.962, -5.58, 24.911], [-4.62, -4.63, 26.566], [-4.614, -2.724, 28.221], [-4.624, -2.722, 24.901], [-6.273, -1.773, 26.574], [-6.262, 0.134, 28.233], [-6.288, 0.136, 24.917], [3.644, -13.215, 26.579], [3.638, -11.309, 28.237], [3.655, -11.306, 24.921], [1.99, -10.363, 26.571], [1.991, -8.457, 28.234], [1.99, -8.456, 24.918], [0.338, -7.503, 26.582], [0.335, -5.594, 28.241], [0.343, -5.599, 24.931], [-1.311, -4.634, 26.578], [-1.322, -2.727, 28.236], [-1.296, -2.727, 24.921], [-2.963, -1.773, 26.561], [-2.969, 0.131, 28.221], [-2.956, 0.136, 24.902], [0.339, -1.772, 26.595], [0.335, 0.14, 28.248], [0.347, 0.135, 24.942], [-7.427, -2.379, 21.507], [0.005, -14.305, 21.521], [-4.952, -4.77, 21.529], [-2.484, -2.383, 21.521], [-0.005, -0.003, 21.501], [-4.957, -9.548, 21.523], [-2.479, -7.158, 21.53], [-0.003, -4.759, 21.516], [-2.473, -11.93, 21.512], [0.001, -9.533, 21.53], [2.479, -7.146, 21.528], [2.473, -11.922, 21.524], [-4.954, -2.384, 20.495], [2.475, -14.306, 20.493], [-2.479, -4.768, 20.497], [-0.002, -2.384, 20.486], [-7.431, -0.0, 20.486], [-2.477, -9.538, 20.495], [-0.0, -7.152, 20.495], [-7.432, -4.768, 20.492], [0.001, -11.922, 20.496], [2.477, -9.538, 20.496], [-4.956, -7.154, 20.498], [-4.957, -11.922, 20.489], [-6.193, -1.193, 18.347], [1.238, -13.113, 18.348], [-3.717, -3.577, 18.35], [-1.24, -1.192, 18.346], [-3.717, -13.113, 18.346], [-3.717, -8.345, 18.351], [-1.239, -5.961, 18.351], [1.239, -3.577, 18.347], [-1.238, -10.729, 18.35], [1.239, -8.345, 18.351], [-6.194, -5.961, 18.35], [-6.195, -10.729, 18.349], [-6.194, -3.577, 18.349], [-3.717, -1.192, 18.348], [-3.717, -5.961, 18.351], [-1.24, -3.577, 18.348], [-8.672, -1.192, 18.345], [-3.716, -10.729, 18.349], [-1.239, -8.345, 18.351], [1.239, -5.961, 18.35], [-1.238, -13.113, 18.347], [1.239, -10.729, 18.35], [-6.195, -8.345, 18.351], [3.715, -13.113, 18.347], [-7.433, -2.384, 16.186], [0.0, -14.305, 16.186], [-4.956, -4.768, 16.186], [-2.478, -2.384, 16.186], [0.0, 0.0, 16.186], [-4.956, -9.537, 16.186], [-2.478, -7.153, 16.186], [0.0, -4.768, 16.186], [-2.478, -11.921, 16.186], [0.0, -9.537, 16.186], [2.478, -7.153, 16.186], [2.478, -11.921, 16.186], [-4.956, -2.384, 15.263], [2.478, -14.305, 15.263], [-2.478, -4.768, 15.263], [0.0, -2.384, 15.263], [-7.433, 0.0, 15.263], [-2.478, -9.537, 15.263], [0.0, -7.153, 15.263], [-7.433, -4.768, 15.263], [0.0, -11.921, 15.263], [2.478, -9.537, 15.263], [-4.956, -7.153, 15.263], [-4.956, -11.921, 15.263], [-7.433, -2.384, 13.284], [0.0, -14.305, 13.284], [-4.956, -4.768, 13.284], [-2.478, -2.384, 13.284], [0.0, 0.0, 13.284], [-4.956, -9.537, 13.284], [-2.478, -7.153, 13.284], [0.0, -4.768, 13.284], [-2.478, -11.921, 13.284], [0.0, -9.537, 13.284], [2.478, -7.153, 13.284], [2.478, -11.921, 13.284], [-4.956, -2.384, 12.361], [2.478, -14.305, 12.361], [-2.478, -4.768, 12.361], [0.0, -2.384, 12.361], [-7.433, 0.0, 12.361], [-2.478, -9.537, 12.361], [0.0, -7.153, 12.361], [-7.433, -4.768, 12.361], [0.0, -11.921, 12.361], [2.478, -9.537, 12.361], [-4.956, -7.153, 12.361], [-4.956, -11.921, 12.361], [-6.194, -1.192, 10.198], [1.239, -13.113, 10.198], [-3.717, -3.576, 10.198], [-1.239, -1.192, 10.198], [-3.717, -13.113, 10.198], [-3.717, -8.345, 10.198], [-1.239, -5.96, 10.198], [1.239, -3.576, 10.198], [-1.239, -10.729, 10.198], [1.239, -8.345, 10.198], [-6.194, -5.96, 10.198], [-6.194, -10.729, 10.198], [-6.194, -3.576, 10.198], [-3.717, -1.192, 10.198], [-3.717, -5.96, 10.198], [-1.239, -3.576, 10.198], [-8.672, -1.192, 10.198], [-3.717, -10.729, 10.198], [-1.239, -8.345, 10.198], [1.239, -5.96, 10.198], [-1.239, -13.113, 10.198], [1.239, -10.729, 10.198], [-6.194, -8.345, 10.198], [3.717, -13.113, 10.198], [-7.433, -2.384, 8.053], [0.0, -14.305, 8.053], [-4.956, -4.768, 8.053], [-2.478, -2.384, 8.053], [0.0, 0.0, 8.053], [-4.956, -9.537, 8.053], [-2.478, -7.153, 8.053], [0.0, -4.768, 8.053], [-2.478, -11.921, 8.053], [0.0, -9.537, 8.053], [2.478, -7.153, 8.053], [2.478, -11.921, 8.053], [-4.956, -2.384, 7.02], [2.478, -14.305, 7.02], [-2.478, -4.768, 7.02], [0.0, -2.384, 7.02], [-7.433, 0.0, 7.02], [-2.478, -9.537, 7.02], [0.0, -7.153, 7.02], [-7.433, -4.768, 7.02], [0.0, -11.921, 7.02], [2.478, -9.537, 7.02], [-4.956, -7.153, 7.02], [-4.956, -11.921, 7.02]]}}], "run_times": ["starting structure from the learned potential PET-MAD (189 atoms): 62 s on 16 vCPUs (AMD EPYC).", "r²SCAN+rVV10 relaxation in our DFT code (189 atoms): 1,705 s on 60 vCPUs (AMD EPYC).", "r²SCAN+rVV10 single point in our DFT code (189 atoms): 399 s on 60 vCPUs (AMD EPYC).", "r²SCAN+rVV10 single points on the whole and its two parts in our DFT code (189 atoms): 383 s on 60 vCPUs (AMD EPYC)."]}